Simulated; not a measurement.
{"formula": "LaNbSn3", "space_group": "P6_3/mmc", "property": "relaxed structure and formation energy", "method": {"name": "r²SCAN", "program": "dft", "known_error": "On alloys and other crystals with few anions or none in our tests, it missed measured formation enthalpies by 0.05 eV per atom and volumes by 1.5% on average. Its competing phases and elements may have used any of our builds. Put on one zero, their energies agreed within 0.13 meV per atom in nine of ten, but about one magnetic run in fifty ended in another state."}, "notes": ["A learned potential took the relaxation's first steps, and DFT finished it. No distortion of lower symmetry was looked for, except any that an order of spins or orbitals brings, so the crystal may be unstable against one.", "The values with spin–orbit coupling rest on a further run, with no atom moved. All the others leave it out.", "The hull is built from a list of measured and predicted phases of these elements, in the same method. Most of those were relaxed by a learned potential and then loosely by DFT, which in a few left the potential's cell as it was.", "In our tests the cohesive energies of 22 transition metals missed by 0.4 eV per atom on average, and a compound carries its elements' errors in proportion.", "The states at the Fermi level are averaged over about 0.1 eV.", "Our list of phases has no other structure of this formula, so none was compared.", "r²SCAN puts grey tin, the reference for Sn, about 0.1 eV per atom too far below white tin, the metal (against the real difference in Mehl et al., arXiv:2010.07168). So a metal's formation energy can be about 0.1 eV too high for each Sn atom, as our fit to measured intermetallics also finds, with a wide scatter. That changes its energy above the hull only where elemental Sn is a competing phase."], "structure": {"cell": {"a": 7.021, "c": 6.086}, "sites": [["La", "2c", "1/3", "2/3", 0.25], ["Nb", "2a", 0, 0, 0], ["Sn", "6h", 0.8054, 0.6108, 0.25]], "relaxed_in": "r²SCAN", "before_relaxation": {"source": "a calculated one from the Alexandria database", "space_group": "P6_3/mmc", "cell": {"a": 7.065, "c": 6.057}, "sites": [["La", "2c", "1/3", "2/3", 0.25], ["Nb", "2a", 0, 0, 0], ["Sn", "6h", 0.8055, 0.611, 0.25]]}}, "values": {"formation_energy_eV_per_atom": -0.464, "energy_above_hull_meV_per_atom": 62, "cohesive_energy_eV_per_atom": 4.49, "band_gap_eV": 0.0, "states_at_fermi_level_per_eV_per_atom": 0.33, "unenhanced_sommerfeld_coefficient_mJ_per_K2_per_mol_of_atoms": 0.79, "density_g_per_cm3": 7.51, "volume_Å3_per_atom": 25.99, "magnetic_order": "none", "formation_energy_with_spin_orbit_eV_per_atom": -0.466, "band_gap_with_spin_orbit_eV": 0.0, "states_at_fermi_level_with_spin_orbit_per_eV_per_atom": 0.33, "dimensions_of_bonding": 3, "is_polar": false, "nearest_neighbours_Å": {"Nb–Sn": 2.81, "La–Sn": 3.48}, "neighbours": {"La": "12 Sn (6 at 3.48 and 6 at 3.53 Å) [distorted anticuboctahedron]", "Nb": "6 Sn at 2.81 Å and 2 Nb at 3.04 Å", "Sn": "2 Nb at 2.81 Å, 2 Sn at 2.92 Å and 4 La (2 at 3.48 and 2 at 3.53 Å)"}, "lowest_mixture_of_other_formulas": [{"formula": "La2Sn5", "space_group": "Cmmm", "share_of_atoms": 0.513, "formation_energy_eV_per_atom": -0.641, "structure_is_from": "the Materials Project"}, {"formula": "LaNb6Sn6", "space_group": "P6/mmm", "share_of_atoms": 0.433, "formation_energy_eV_per_atom": -0.357, "structure_is_by_analogy": true}, {"formula": "La3Sn5", "space_group": "Fdd2", "share_of_atoms": 0.053, "formation_energy_eV_per_atom": -0.801, "structure_is_by_analogy": true}], "energy_above_that_mixture_meV_per_atom": 62}, "notes_on_the_results": {"notes": ["The formation energy is relative to double hcp La, bcc Nb and grey Sn.", "No lower state came from starting with parallel or opposed spins."]}, "run_times": {"relaxation_and_ground_state": ["The learned potential PET-MAD, first guess at the structure, which DFT may not use (10 atoms): 15 s on 4 vCPUs (AMD EPYC).", "r²SCAN single point, 9 runs: from 7 s (10 atoms, 150 k-points, light settings) to 27 s (20 atoms, 75 k-points, spin-polarised, light settings) on 4 vCPUs (AMD EPYC), summing to 2.1 min.", "r²SCAN single point, 3 runs (20 atoms, 108 k-points, spin-polarised, light settings): 13 to 17 s each on 16 vCPUs (AMD EPYC), summing to 46 s.", "r²SCAN relaxation (10 atoms, 162 k-points, 4 steps): 19 s on 4 vCPUs (AMD EPYC).", "r²SCAN single point with band energies (10 atoms, 252 k-points, bands at 102 k-points): 13 s on 16 vCPUs (AMD EPYC).", "r²SCAN single point with density of states (10 atoms, 80 k-points, 640-point k-mesh for the density of states): 16 s on 4 vCPUs (AMD EPYC).", "r²SCAN+SOC single point with density of states (10 atoms, 80 k-points, 640-point k-mesh for the density of states): 17 s on 16 vCPUs (AMD EPYC).", "Together these used 32 vCPU-minutes."]}}